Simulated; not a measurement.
{"formula": "KMgF3", "space_group": "Pm-3m", "property": "point defect", "of": {"defect": "S on F's site"}, "method": {"name": "DD-RSH-CAM supercell at one k-point, with the atoms held where r²SCAN left them after a search in PBEsol, and corrected for its size", "program": "VASP 6.6.1, with our DFT code for the band gap and the permittivities, and pydefect 0.10.1 for the correction", "known_error": "Four deep acceptors' levels were 0.4 to 1.2 eV deeper than measured."}, "notes": ["The remaining notes are on the crystal's structure and ground state.", "The gap of a halide in r²SCAN is typically 25 to 35% too narrow, by our tests."], "caution": "Some of these results are doubtful; see the notes after them.", "values": {"host_band_gap_eV": 14.03, "stable_charges": [3, 2, 1, 0, -1], "further_charges_may_be_stable": true, "transition_levels": [{"charges": "+3/+2", "above_valence_band_eV": 4.32, "below_conduction_band_eV": 9.71}, {"charges": "+2/+1", "above_valence_band_eV": 4.77, "below_conduction_band_eV": 9.27}, {"charges": "+1/0", "above_valence_band_eV": 5.86, "below_conduction_band_eV": 8.17}, {"charges": "0/-1", "above_valence_band_eV": 8.39, "below_conduction_band_eV": 5.64}]}, "structure": {"cell": {"a": 3.981}, "sites": [["K", "1a", 0, 0, 0], ["Mg", "1b", 0.5, 0.5, 0.5], ["F", "3c", 0, 0.5, 0.5]], "relaxed_in": "r²SCAN", "starting_structure": "a measured one from the Crystallography Open Database"}, "ground_state": {"method": "r²SCAN", "program": "our DFT code", "energy_above_hull_meV_per_atom": 0, "magnetic_order": "none"}, "notes_on_the_results": {"notes": ["Charges from +3 to −1 were calculated, in a supercell of 60 atoms whose images lie 9.8 Å apart. There, at one mean-value k-point, away from Γ, VASP relaxed 17 defect structures with PBEsol, and then, with r²SCAN, the best at each charge that the defect held. A relaxation stops, often at its first step in the second functional, once it is predicted to gain under 4 meV more in the first or 8 meV in the second, and that gain is counted. One that runs out of steps may have up to 50 meV left. The size correction (after Kumagai and Oba) uses a static permittivity of 6.2.", "VASP then ran DD-RSH-CAM on five of the defect's structures and on the perfect cell, with the atoms held. Those are the states that were stable in r²SCAN or might become so, and the hybrid hasn't tested any other charge. The valence-band top is the perfect cell's highest level, moved by r²SCAN's step from its k-point to the true top, and the gap of 14.0 eV is DD-RSH-CAM's by our DFT code. DD-RSH-CAM's share of exact exchange falls from 100% at short range to 49% at long range, which is the inverse of the crystal's electronic permittivity, and is half way between at 0.3 Å.", "As the Fermi level rises through the gap, the defect's charge goes from +3 to +2, then +1, then 0, then −1. (+3/+2) lies 4.32 eV above the valence-band top and 9.71 eV below the conduction-band bottom. (+2/+1) lies 4.77 eV above the valence-band top and 9.27 eV below the conduction-band bottom. (+1/0) lies 5.86 eV above the valence-band top and 8.17 eV below the conduction-band bottom. (0/−1) lies 8.39 eV above the valence-band top and 5.64 eV below the conduction-band bottom.", "Counting from the valence-band top, the study from r²SCAN's energies, in HSE06's gap of 9.6 eV, has (+3/+2) at 1.32 eV; (+2/+1) at 1.70 eV; (+1/0) at 2.99 eV; (0/−1) at 5.33 eV. That puts (+3/+2) 8.29 eV, (+2/+1) 7.91 eV, (+1/0) 6.62 eV and (0/−1) 4.28 eV below HSE06's conduction-band bottom.", "At a charge of −1, it has 2 Mg at 2.22 Å and 4 K at 2.89 Å, where F had 2 Mg at 1.99 Å and 4 K at 2.81 Å. At a charge of 0, with one unpaired electron and 82% of the atoms' spin on one S, it has 2 Mg at 2.29 Å and 4 K at 2.94 Å, where F had 2 Mg at 1.99 Å and 4 K at 2.81 Å. At a charge of +1, with two unpaired electrons and 84% of the atoms' spin on one S, it has 2 Mg at 2.35 Å, 4 F at 2.77 Å and 4 K at 3.01 Å, where F had 2 Mg at 1.99 Å, 4 K at 2.81 Å and 4 F at 2.81 Å. At a charge of +2, with one unpaired electron and 85% of the atoms' spin on one S, it has 2 F at 1.89 Å, where F had 2 Mg at 1.99 Å and 4 K at 2.81 Å (of which 4 K are now 3.03 to 3.07 Å away and 2 Mg are now 2.39 Å away), and 2 F atoms have moved 0.9 Å towards the defect's site. At a charge of +3, it has 3 F at 1.75 to 2.06 Å and 2 K at 2.62 to 2.99 Å, where F had 2 Mg at 1.99 Å and 4 K at 2.81 Å (of which 2 K are now 3.56 to 3.98 Å away and 2 Mg are now 2.64 to 2.68 Å away), and lies 1.1 Å off the site, and 2 F atoms have moved 0.9 to 1.0 Å towards the defect's site.", "At a charge of +3, DD-RSH-CAM leaves a force of 2.1 eV/Å, net of any in the perfect cell, on an atom, so that state might gain up to some tenths of an eV by relaxing.", "No charge more positive than +3 was calculated, though it may reach one, so a level may be missing. Each charge's spin was chosen at a k-point that splits degenerate levels, and in PBEsol unless another came close there, so a higher one may be the true one. Only the nearest neighbours are listed, so longer bonds may be left out.", "In the study in r²SCAN, the last hole at a charge of +3 is bound hardly more deeply, if at all, than one that traps itself in the perfect crystal, which gains 1.33 eV with its self-interaction avoided. So it may belong or pass to the host, and that charge may not be stable. In our tests on seven alkali halides, DD-RSH-CAM's gap was within 0.45 eV of the measured one in five, and 0.8 and 1.3 eV too wide in the two fluorides. So this gap may be too wide, and levels may lie nearer one edge or both than is given."]}, "run_times": {"this_property": ["Our DFT code, r²SCAN DFPT permittivity and Born charges with their ground state (5 atoms, 128 k-points, further k-points of its own for the field's response): 8 s on 4 vCPUs (AMD EPYC).", "Our DFT code, RPA@r²SCAN dielectric matrix at one q-point with its ground state (5 atoms, 2×2×2 k-mesh, 566 empty bands, 150 eV screening cutoff): 3 s on 4 vCPUs (AMD EPYC).", "Our DFT code, DD-RSH-CAM single point (5 atoms, 5×5×5 k-mesh): 5 s on 16 vCPUs (AMD EPYC).", "Our DFT code, DD-RSH-CAM's screened stand-in single point with band energies (5 atoms, 5×5×5 k-mesh, bands at 1 k-point): 9 s on 16 vCPUs (AMD EPYC).", "Our DFT code, r²SCAN single point (5 atoms, 128 k-points): 5 s on 4 vCPUs (AMD EPYC).", "Our DFT code, HSE06 single point with band energies (5 atoms, 5×5×5 k-mesh, bands at 1 k-point): 14 s on 16 vCPUs (AMD EPYC).", "Our DFT code, r²SCAN single point with band energies (5 atoms, 250 k-points, bands at 4 k-points): 5 s on 4 vCPUs (AMD EPYC).", "Our DFT code, r²SCAN DFPT Γ-point phonons, permittivity and Born charges with their ground state (5 atoms, 128 k-points, further k-points of its own for the field's response): 13 s on 4 vCPUs (AMD EPYC).", "pydefect, finite-size charge corrections, 23 runs: 2 to 3 s each on 4 vCPUs (AMD EPYC), summing to 62 s.", "Its runs, timed or not, include those on the perfect crystal, and the semilocal search for the defect's structures."]}}